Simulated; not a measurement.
{"formula": "Au4GaSn", "space_group": "Cmc2_1", "property": "Bader charges", "method": {"name": "r²SCAN, with Bader's analysis of the density", "program": "our DFT code", "known_error": "In our tests on over 100 crystals, our DFT code's and VASP's mean charges of an element differed by 0.01 e in the median, and by about 0.3 e at most, in perchlorates, where our DFT code's match a calculation with all the electrons."}, "notes": ["Sites are numbered by element in the order of the structure's list, and are given only where an element's atoms differ by 0.05 e or more.", "A Bader charge is not an oxidation state: in a salt it's usually smaller, and in an alloy it also counts how the atoms share the space.", "Our own script averages the atoms' charges, and gives any maximum of the density on a bond between two like atoms of a non-metal or metalloid to those atoms.", "Electrons between the atoms, as in an electride, count as an atom's unless the density has a maximum there.", "The values leave out spin–orbit coupling."], "structure": {"cell": {"a": 3.54, "b": 20.244, "c": 6.516}, "sites": [["Au", "4a", 0, 0.0655, 0], ["Au", "4a", 0, 0.1837, 0.4146], ["Au", "4a", 0, 0.3231, 0.57], ["Au", "4a", 0, 0.387, 0.1761], ["Ga", "4a", 0, 0.2181, 0.8031], ["Sn", "4a", 0, 0.4647, 0.8276]], "relaxed_in": "r²SCAN", "starting_structure": "a calculated one, made by putting other elements into a structure from the Materials Project or the Crystallography Open Database and relaxing it with the learned potential PET-OMat"}, "values": {"mean_charges_e": {"Au": -0.39, "Ga": 0.79, "Sn": 0.77}, "charges_of_unlike_sites_e": {"Au1": -0.48, "Au2": -0.32, "Au3": -0.4, "Au4": -0.35}, "mean_basin_volumes_Å3": {"Au": 21.0, "Ga": 12.8, "Sn": 20.0}}, "ground_state": {"method": "r²SCAN", "program": "our DFT code", "energy_above_hull_meV_per_atom": 53, "magnetic_order": "none"}, "run_times": {"this_property": ["Our DFT code, r²SCAN single point with Bader charges (12 atoms, 400 k-points): 13 s on 16 vCPUs (AMD EPYC)."]}}